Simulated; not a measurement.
{"film": "amorphous In–Ga–Zn oxide (In:Ga:Zn = 1:2:1)", "defect": "two H in an oxygen vacancy", "method": "Plane-wave PAW DFT in VASP 6.6.1, with the potentials In_d, Ga_d_GW, Zn, O and H, at 450 eV, in a periodic amorphous cell of about 72 metal atoms, made self-consistent at the one k-point (¼, ¼, ¼). Each run begins with a rough one in PBEsol, which in a charged cell gives a BRMIX warning, as it starts from neutral atoms. Every run is a single point at a structure that r²SCAN relaxed in our DFT code, in a cell that a learned potential had quenched. A defect's structure is a minimum from a search about one site. It needn't be the lowest there, nor its charge the stable one. The cell has one defect for about 100 O, and a uniform background cancels any charge. Its O are matched to the perfect film's by the least movement, which also names any vacant site, and a distance from the defect is from the nearest of that site and its H. r²SCAN and LAK are meta-GGAs, and HSE06 is a screened hybrid. A shift is a core electron's binding energy, as XPS sees it, less its element's mean in the perfect cell. An initial-state shift has no hole, and is that of the depth of r²SCAN's 1s level, for the metals too. A shift with the hole comes from the cost in total energy of taking an electron from one atom's O 1s, In 3d, Ga 2p or Zn 2p shell and out of the cell, while the valence electrons relax, without spin, and the atoms and the other core electrons are held. That cost less the 1s level's depth is set against its mean over eight O, or two atoms of that metal, drawn at random from the perfect cell, and the difference is added to the initial-state shift. A defect's cell is aligned with the perfect one on the levels of the half of the atoms that lie furthest from the defect. The atoms described are any hydroxyl's O, the nearest metal to any H on metal and, where electrons are trapped, the nearby metal or pair of metals whose spheres gain most s electrons in r²SCAN. Beside an H, those must also match the metals that hold the electrons in our DFT code. If that leaves no O or no metal, the most changed one is added, which is that within 4 Å whose 1s level the defect moves most, up or down. In, Ga and Zn count as bonded to O within 2.65, 2.35 and 2.5 Å, and to H within 2.45, 2.2 and 2.25, and H to O within 1.3.", "film's_making": "The film is modelled by 8 cubic, periodic and stoichiometric cells of 171 atoms, with no surface and no hydrogen of their own. A learned potential cooled each from a melt, at 10 K/ps from 1,900 to 700 K, at no pressure. r²SCAN relaxed the cells to zero pressure, though a cube keeps a shear stress of about 1 GPa, and aged them: it put a vacancy (neutral, and +2) or a proton at each O, or a hydride beside each metal atom, relaxed, undid that and relaxed again, and kept any form that was over 0.04 eV lower with no O–O or metal–metal bond. A wider search can still find lower ones. A sputtered or ALD film isn't made so, and its structure may differ.", "known_errors": "An initial-state shift can have the wrong sign beside a defect: in our first 450 or so defects, r²SCAN's hole added 0.4 to 1.0 eV at a hydroxyl, and took 0.3 to 1.0 eV from a metal with trapped electrons, 0.2 ± 0.1 from a hydride's metal and 0.1 ± 0.2 from an O beside a vacancy. Beside a charged defect that was alone, with no free carriers, the shifts would be roughly 0.2 eV higher for each positive charge and lower for each negative one, which can be 100% of them, and that isn't added. The few drawn atoms leave the zero of the shifts with a hole unsure by about 0.04 eV, or 8% of a shift of 0.5 eV. In five defects' cells, a cutoff of 600 eV or four k-points moved r²SCAN's shifts by at most 0.01 eV, or 2% of their mean size. Between gases, such shifts were within about 5% of those of PySCF with all electrons, though each metal had only two or three gases. No larger cell was tried, and no second code has repeated a film.", "lab_check": "Against hydroxyls' measured O 1s shifts in eight crystalline hydroxides and oxyhydroxides, r²SCAN's were 14% (0.16 eV) off on average, mostly too small, which passes our bar of 25%. LAK's and HSE06's were 12% off. In amorphous InGaZnO₄, ZnGa₂O₄ and ZnAl₂O₄, seven separations of O 1s from a metal's line, less the same in that metal's own oxide, were 92% (0.23 eV) off in r²SCAN, which misses that bar, though the sources themselves scatter by 0.1 to 0.3 eV. The shifts of metal–metal bonds in GaSe and InSe had the right sign and were 33% too small, but are too few for a test. No shift at a vacancy or a hydride was checked.", "series": "XPS shifts: pairs of H in oxygen vacancies in amorphous In–Ga–Zn oxide (In:Ga:Zn = 1:2:1)", "cell": {"name": "cell 4, site 90", "atoms_with_no_defect": "In18 Ga36 Zn18 O99", "side_Å": 12.97, "film's_density_g/cm³": 5.66}, "charge": "0", "hydrogen_is": "two H on metals", "metals_about_the_vacant_site_in_the_perfect_film": "GaZn3", "atoms_within_4_Å_of_the_defect_or_described_below,_by_their_numbers_in_this_cell,_xyz_in_Å": "the vacant site: -2.17 1.33 0.37; H 170: 0.00 0.00 0.00; H 171: -1.48 2.10 0.15; Zn 59: -1.37 0.06 -0.85; Zn 67: -1.10 1.52 1.63; Zn 61: -2.86 3.05 -0.11; Ga 23: 0.32 -1.14 1.56; O 92: -3.07 -0.59 -0.31; O 74: -4.15 2.17 1.32; Ga 44: -4.34 0.45 0.59; O 80: 1.65 -1.86 0.41; O 121: 0.76 1.06 2.21; O 118: -0.82 -2.43 0.78; O 73: -1.33 -0.31 2.39; O 132: -0.85 0.84 -2.51; O 144: -3.66 2.45 -1.75; O 88: -0.33 4.80 -0.22; Ga 28: 0.20 -2.91 -0.67; O 156: -1.85 2.61 3.07; O 129: 0.89 -1.84 -2.19; In 16: 2.83 -0.71 -0.76; O 72: -3.28 4.77 0.54; O 155: 2.40 0.96 -1.96; In 5: 0.93 0.17 -3.27; Ga 40: 2.36 1.76 1.75; O 142: -4.42 -0.72 1.99; In 3: -2.66 -1.91 1.71; O 115: 3.41 0.63 0.80; Ga 52: 0.98 4.55 1.04; In 9: -2.39 1.95 -3.32; O 150: 2.00 3.08 0.46; O 99: -1.54 4.11 -2.87; O 166: -5.63 0.94 -0.62; Ga 39: 0.03 4.60 -2.03; O 163: 1.13 -1.45 3.21; In 6: -3.84 2.51 3.49; Zn 56: -1.76 6.00 0.60; O 135: 0.65 4.14 2.79", "about_this_form": ["The film doesn't go back once this defect is undone, so its changes include a lasting rearrangement."], "atoms": [{"line": "O 1s of atom 118", "is": "the most changed O within 4 Å", "neighbours_(and_how_many_O_each_metal_has)": "Ga at 1.84 Å (5 O), Ga at 1.89 Å (5 O), In at 2.13 Å (6 O)", "from_the_defect_Å": 2.68, "in_the_perfect_film": "Ga at 1.88 Å (5 O), Ga at 1.94 Å (5 O), Zn at 2.10 Å (4 O), In at 2.23 Å (6 O)", "moved_from_there_Å": 0.96, "initial-state_shift_in_r²SCAN_eV": -0.87, "of_which_the_change_from_the_perfect_film_eV": -0.98, "shift_with_the_hole_eV": {"r²SCAN": -0.77, "LAK": -0.79, "HSE06": -0.8}}, {"line": "Zn 2p of atom 59", "is": "the nearest metal to an H on metal", "neighbours": "O at 1.90 and 1.90 Å; H at 1.61 Å; nearest metal Zn at 2.89 Å", "from_the_defect_Å": 1.61, "in_the_perfect_film": "O at 1.91, 1.92, 2.01 and 2.10 Å; nearest metal Ga at 2.94 Å", "moved_from_there_Å": 0.29, "initial-state_shift_in_r²SCAN_eV": 0.96, "of_which_the_change_from_the_perfect_film_eV": 0.98, "shift_with_the_hole_eV": {"r²SCAN": 0.45, "LAK": 0.48, "HSE06": 0.44}}, {"line": "Zn 2p of atom 67", "is": "the nearest metal to an H on metal", "neighbours": "O at 1.96, 2.00 and 2.00 Å; H at 1.64 Å; nearest metal Zn at 2.89 Å", "from_the_defect_Å": 1.64, "in_the_perfect_film": "O at 1.91, 1.94, 1.97 and 1.99 Å; nearest metal Ga at 2.85 Å", "moved_from_there_Å": 0.35, "initial-state_shift_in_r²SCAN_eV": 0.89, "of_which_the_change_from_the_perfect_film_eV": 1.13, "shift_with_the_hole_eV": {"r²SCAN": 0.49, "LAK": 0.5, "HSE06": 0.47}}], "other_atoms_within_4_Å": {"columns": "the atom (and its neighbours), its distance from the defect in Å, its initial-state shift in r²SCAN, and the change in that from the perfect film, in eV", "rows": ["Zn 61 (3 O and 1 H, was 4 O) 1.69 0.52 0.74", "Ga 23 (5 O and 1 H, was 5 O) 1.96 -0.30 -0.02", "O 92 (InGaZn2) 2.23 0.09 0.96", "O 74 (InGa2Zn) 2.35 0.38 0.77", "Ga 44 (4 O, was 5 O) 2.35 0.03 0.59", "O 80 (InGa3, was InGa2) 2.52 -0.49 -0.07", "O 121 (InGa2Zn, was Ga2Zn) 2.57 -0.03 -0.03", "O 73 (In2GaZn) 2.74 -0.31 -0.04", "O 132 (In2Zn) 2.78 -0.14 -0.10", "O 144 (InZn2) 2.83 -0.38 0.35", "O 88 (Ga2Zn) 2.96 0.33 -0.03", "Ga 28 (5 O) 2.99 -0.24 -0.21", "O 156 (InGaZn) 2.99 0.23 0.10", "O 129 (In2GaZn) 3.00 0.22 -0.08", "In 16 (5 O) 3.01 0.02 0.07", "O 72 (GaZn2) 3.24 -0.55 0.08", "O 155 (In3Ga) 3.24 0.39 0.06", "In 5 (5 O) 3.40 0.04 -0.06", "Ga 40 (4 O) 3.42 -0.05 0.01", "O 142 (InGa2) 3.45 -0.56 0.29", "In 3 (6 O) 3.54 -0.94 -0.42", "O 115 (In2Ga) 3.56 -0.18 0.13", "Ga 52 (4 O) 3.58 0.04 0.06", "In 9 (6 O) 3.58 -0.21 -0.08", "O 150 (Ga3) 3.63 0.65 0.11", "O 99 (InGa2) 3.63 0.15 0.04", "O 166 (InGa2) 3.63 0.05 0.34", "Ga 39 (4 O) 3.64 0.18 0.01", "O 163 (In2Ga) 3.70 -0.53 -0.41", "In 6 (5 O) 3.73 0.00 0.20", "Zn 56 (4 O) 3.94 -0.34 -0.05", "O 135 (InGa2) 3.95 0.10 0.02"]}, "initial-state_shifts_in_r²SCAN_of_the_cell's_98_O": {"mean_change_from_the_perfect_film_of_the_20_within_4_Å_eV": 0.08, "greatest_eV": {"here": 0.78, "at_the_same_sites_in_the_perfect_film": 0.71}, "number_over_+0.8_eV": {"here": 0, "at_the_same_sites_in_the_perfect_film": 0}}, "mean_seconds_for_one_hole_on_16_vCPUs,_with_the_last_two_starting_from_r²SCAN's_orbitals": {"the start in PBEsol": 312, "r²SCAN": 472, "LAK": 549, "HSE06": 2906}, "run_times": ["r²SCAN ground state, with core levels and field gradients, in VASP, 2 runs (171 to 172 atoms): 948 to 1,137 s each on 16 vCPUs (AMD EPYC, Intel Xeon).", "single points with a core hole in r²SCAN, then LAK, then HSE06, in VASP, 3 runs (172 atoms): 3,742 to 4,910 s each on 16 vCPUs (AMD EPYC, Intel Xeon).", "LAK ground state, with core levels and field gradients, in VASP (172 atoms): 1,117 s on 16 vCPUs (AMD EPYC).", "HSE06 ground state, with core levels and field gradients, in VASP (172 atoms): 4,626 s on 16 vCPUs (AMD EPYC)."]}